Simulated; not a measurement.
{"formula": "Dy5Ir4Si10", "space_group": "P4/mbm", "property": "Mössbauer parameters", "of": {"nucleus": "193Ir"}, "method": {"name": "r²SCAN", "program": "our DFT code", "known_error": "These runs use's own PAW data, which differ from the ground state's."}, "notes": ["Spin–orbit coupling is left out, which can move the gradients at and beside Ir. In our tests it moved some heavy elements' by next to nothing, and Bi's in Bi₂Se₃ by over half.", "The remaining notes are on the crystal's structure and ground state.", "Dy is calculated as trivalent, with its 4f electrons held in the core, so their moment and levels are left out. Its PAW file is pslibrary's, regenerated with an added f projector that was set by agreement with VASP.", "The ground state's values with spin–orbit coupling are our DFT code's without it, plus the changes that VASP finds in r²SCAN, since our DFT code can't add it with our PAW files that hold 4f electrons in the core."], "values": {"sites": {"Ir": {"isomer_shift_mm_per_s": 0.51, "quadrupole_splitting_mm_per_s": -1.28, "Vzz_1e21_V_per_m2": -7.82, "asymmetry": 0.62, "Vzz_axis": "at right angles to c"}}}, "structure": {"cell": {"a": 12.591, "c": 4.254}, "sites": [["Dy", "2a", 0, 0, 0], ["Dy", "4h", 0.1144, 0.6144, 0.5], ["Dy", "4h", 0.3248, 0.8248, 0.5], ["Ir", "8i", 0.0201, 0.2445, 0], ["Si", "4g", 0.4334, 0.9334, 0], ["Si", "8i", 0.1638, 0.7985, 0], ["Si", "8j", 0.0017, 0.1576, 0.5]], "relaxed_in": "r²SCAN", "starting_structure": "a calculated one from the Materials Project"}, "ground_state": {"method": "r²SCAN", "program": "our DFT code", "energy_above_hull_meV_per_atom": 30, "magnetic_order_without_4f_moments": "none"}, "notes_on_the_results": {"notes": ["The parameters are for atoms at rest. Velocities are for the γ ray of 73 keV. The splitting has the sign of eQVzz, for the ground level's tabulated quadrupole moment Q of +751 mb (Stone, IAEA, INDC(NDS)-0833, 2021).", "By Löwdin's projections in our DFT code, Ir's d orbitals hold 8.08 electrons, and dxy + dx²−y² − (dxz + dyz)/2 − dz² is −0.02, with z along the axis of Vzz. These counts move charge from anions to cations, so they compare only between sites with like neighbours, and to about 0.03 electron. A positive imbalance makes Vzz more positive, but uneven p orbitals, which aren't counted, often outweigh it.", "The isomer shift is against Ir metal, from the density at the nucleus by a straight line that is fitted to the measured shifts of 7 sites. So few sites make the known error itself unsure, and five of them are complex ions, which we calculated in salts of our own choice. Any hyperfine field from the 4f moments of Dy is left out."]}, "run_times": {"this_property": ["Our DFT code, r²SCAN single point with electric field gradients (38 atoms, 144 k-points): 56 s on 4 vCPUs (Intel Xeon).", "Our DFT code, r²SCAN single point with electric field gradients on a coarser k-mesh as a check (38 atoms, 80 k-points): 2.4 min on 4 vCPUs (Intel Xeon).", "Our DFT code, r²SCAN single point (38 atoms, 126 k-points): 36 s on 16 vCPUs (AMD EPYC).", "Together these used 23 vCPU-minutes."]}}